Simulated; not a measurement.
{"material": "amorphous Sn₇₂In₁₉Zn₉ oxide", "family": "amorphous oxide semiconductors", "design": {"base": "Sn", "second": "Zn", "second_percent": 9, "third": "In", "third_percent": 19, "fourth": null, "fourth_percent": 0}, "nominal_atomic_percent": {"In": 6.75, "O": 64.48, "Sn": 25.58, "Zn": 3.2}, "method": "One cell of this glass, which learned potentials quenched from the melt and DFT then relaxed. One cell's values scatter about the glass's. Springs kept the hot anions from pairing. So fast a quench leaves more disorder than a real glass has, and the composition may really crystallise or unmix. VASP then calculated the cells in r²SCAN+rVV10 at one k-point, without spin. A cell counts as relaxed if no force is over 0.15 eV/Å. A learned potential proposes how the ions follow a strain or a field, and directions in which it slides are pinned. That can leave one cell's modulus a fifth too high. The moduli are Voigt's averages, an upper bound. Neighbours are counted within 1.32 times the cation's usual distance to its three nearest anions, and their means are over the cations. The mean bond length averages each kind of bond's median. The formation energy is from the elements' crystals and molecules, whose runs had their own cutoff and k-meshes, with no correction. The electrons' responses are plain r²SCAN's. The spectrum is of independent electrons on a finer mesh, with the empty bands raised by HSE06's shift. Tauc's line is fitted where α is 30,000 to 200,000 per cm, and no gap is given where it ends well below the cells' lowest transitions. The index is at 633 nm, from ε∞ in a finite field, with that spectrum's dispersion.", "check_against_measurements": {"summary": "Against measurements on dense films and bulk glasses of oxides and oxynitrides, this method's mean error, and its root-mean-square error in a change, were: density 1% low and 5% (45 cases); Young's modulus 18% low and 21% (29 cases); index 1% high and 3% (34 cases); dielectric constant κ 3% low and 37% (76 cases); Tauc gap 13% low and 23% (31 cases, and 1 with no value). Over amorphous materials of all sorts, they were 1% high and 2% for 50 bond lengths, and 1% high and 13% for 53 coordination numbers. No formation energy or thermal conductivity was compared.", "properties": {"density": {"bar": "met", "least_change_taken_as_resolved": "12%"}, "Young's modulus": {"bar": "missed, with an error in a change of 21% (23% among films), against a bar of 11% and 64% for predicting no change", "least_change_taken_as_resolved": "26%"}, "refractive index": {"bar": "missed, with an error in a change of 4.1% among films, against a bar of 3.5% and 19% for predicting no change", "least_change_taken_as_resolved": "7%"}, "dielectric constant κ": {"bar": "missed, with an error in a change of 37% (45% among films), against a bar of 15% and 90% for predicting no change", "least_change_taken_as_resolved": "57%"}, "mean bond length": {"bar": "missed, with an error in a change of 2.7% among films, against a bar of 2% and 22% for predicting no change", "least_change_taken_as_resolved": "4%"}, "mean coordination number": {"bar": "missed, with an error in a change of 13% (15% among films), against a bar of 10% and 69% for predicting no change", "least_change_taken_as_resolved": "17%"}}}, "atoms_in_the_cell": {"In": 8, "O": 67, "Sn": 26, "Zn": 3}, "density_g_per_cm3": 6.653, "youngs_modulus_gpa": 120.81, "mean_coordination": 5.703, "mean_bond_length_angstrom": 2.082, "formation_energy_ev_per_atom": -1.744, "bulk_modulus_gpa": 110.624, "shear_modulus_gpa": 45.831, "failures": [], "structure_from_the_learned_potential": {"cubic_cell_side_angstrom": 10.977, "positions_angstrom": {"In": [[8.644, 9.802, 5.825], [3.016, 7.025, 3.381], [9.956, 6.206, 0.013], [0.967, 3.139, 4.904], [0.394, 9.5, 7.749], [9.415, 10.105, 10.701], [1.516, 0.516, 10.465], [1.149, 8.552, 0.875]], "O": [[10.708, 3.185, 6.667], [2.809, 9.876, 0.071], [9.461, 5.392, 1.888], [4.891, 8.362, 0.512], [4.415, 5.458, 2.579], [0.393, 5.24, 4.479], [2.481, 8.476, 7.977], [0.248, 6.224, 9.304], [6.791, 5.397, 7.71], [1.149, 6.034, 6.832], [8.05, 2.579, 7.243], [4.74, 3.179, 8.042], [2.454, 7.303, 10.676], [4.66, 2.697, 1.155], [6.068, 5.881, 10.727], [2.076, 3.962, 3.051], [6.17, 0.72, 4.015], [8.534, 4.349, 4.455], [8.383, 6.923, 9.92], [5.472, 10.894, 1.073], [3.572, 5.754, 5.103], [1.01, 1.018, 3.818], [3.43, 1.492, 9.78], [9.679, 3.56, 9.115], [5.708, 7.912, 9.095], [7.554, 9.235, 4.134], [1.745, 7.927, 5.048], [10.97, 10.813, 1.024], [0.709, 4.879, 0.46], [6.335, 0.88, 9.035], [7.535, 9.503, 10.048], [9.323, 7.108, 4.042], [6.932, 10.955, 6.719], [6.098, 3.433, 5.686], [3.507, 0.658, 2.656], [7.527, 7.395, 1.882], [4.458, 10.073, 8.547], [2.14, 9.263, 2.59], [4.627, 8.366, 3.206], [1.026, 1.307, 8.559], [6.468, 6.164, 4.615], [1.296, 6.788, 2.29], [3.461, 10.287, 4.745], [7.149, 1.619, 0.711], [1.613, 10.462, 6.384], [9.348, 5.68, 6.892], [0.294, 9.642, 9.77], [4.22, 2.914, 3.799], [6.458, 3.431, 10.152], [8.816, 1.175, 3.147], [10.094, 8.169, 0.991], [4.525, 8.214, 6.214], [6.831, 4.261, 2.437], [8.246, 10.0, 1.524], [2.559, 2.602, 6.063], [1.405, 2.009, 0.991], [4.416, 0.917, 6.577], [10.399, 9.608, 4.021], [3.873, 4.583, 10.541], [7.538, 8.5, 7.125], [10.622, 3.155, 3.248], [9.909, 10.973, 7.015], [1.706, 3.992, 8.71], [3.689, 6.058, 8.415], [10.184, 8.311, 6.574], [9.198, 1.0, 9.631], [9.536, 2.772, 1.07]], "Sn": [[10.699, 1.411, 2.219], [3.809, 8.451, 9.713], [6.515, 9.744, 8.324], [2.097, 5.436, 10.081], [5.079, 4.644, 4.36], [4.323, 1.09, 4.524], [2.773, 2.396, 8.018], [10.909, 4.79, 7.935], [5.363, 4.587, 1.058], [9.048, 8.687, 2.784], [7.114, 0.418, 2.342], [3.0, 6.867, 6.679], [10.879, 6.892, 5.4], [3.548, 9.92, 6.746], [0.408, 4.952, 2.463], [6.787, 7.77, 10.928], [6.163, 1.813, 7.213], [2.941, 2.487, 2.128], [5.337, 1.483, 10.643], [5.327, 4.921, 8.988], [10.007, 1.747, 7.921], [7.843, 4.374, 6.298], [7.935, 5.851, 3.194], [8.398, 2.655, 10.474], [4.024, 9.739, 1.849], [1.383, 10.052, 4.342]], "Zn": [[8.563, 3.1, 2.911], [8.111, 6.929, 8.004], [5.92, 8.169, 4.679]]}}, "structure_relaxed_by_dft": {"cubic_cell_side_angstrom": 10.959, "positions_angstrom": {"In": [[8.629, 9.799, 5.792], [3.004, 7.001, 3.369], [9.929, 6.178, 0.0], [0.967, 3.138, 4.896], [0.391, 9.484, 7.744], [9.4, 10.095, 10.677], [1.521, 0.518, 10.453], [1.138, 8.538, 0.865]], "O": [[10.693, 3.18, 6.657], [2.815, 9.861, 0.067], [9.432, 5.374, 1.879], [4.893, 8.348, 0.511], [4.404, 5.455, 2.57], [0.385, 5.233, 4.47], [2.471, 8.462, 7.97], [0.263, 6.224, 9.286], [6.789, 5.39, 7.696], [1.151, 6.02, 6.812], [8.048, 2.577, 7.24], [4.737, 3.181, 8.03], [2.451, 7.287, 10.664], [4.656, 2.689, 1.151], [6.069, 5.871, 10.711], [2.08, 3.969, 3.034], [6.146, 0.774, 4.019], [8.519, 4.342, 4.45], [8.371, 6.906, 9.882], [5.465, 10.866, 1.082], [3.579, 5.744, 5.104], [1.018, 1.006, 3.816], [3.431, 1.486, 9.774], [9.661, 3.583, 9.115], [5.69, 7.893, 9.064], [7.528, 9.261, 4.089], [1.733, 7.918, 5.04], [10.952, 10.778, 1.034], [0.712, 4.849, 0.454], [6.334, 0.874, 9.016], [7.539, 9.479, 9.992], [9.294, 7.103, 4.035], [6.904, 10.942, 6.679], [6.09, 3.429, 5.681], [3.495, 0.651, 2.652], [7.515, 7.379, 1.871], [4.443, 10.067, 8.543], [2.132, 9.239, 2.578], [4.619, 8.349, 3.211], [1.03, 1.298, 8.54], [6.457, 6.159, 4.607], [1.276, 6.776, 2.283], [3.462, 10.262, 4.741], [7.144, 1.61, 0.732], [1.6, 10.451, 6.373], [9.347, 5.677, 6.864], [0.305, 9.625, 9.764], [4.207, 2.918, 3.796], [6.453, 3.424, 10.138], [8.808, 1.146, 3.165], [10.067, 8.144, 0.977], [4.521, 8.205, 6.219], [6.803, 4.249, 2.448], [8.223, 9.98, 1.501], [2.56, 2.587, 6.041], [1.401, 1.998, 0.993], [4.389, 0.919, 6.592], [10.376, 9.59, 4.007], [3.866, 4.569, 10.534], [7.501, 8.479, 7.058], [10.602, 3.143, 3.253], [9.869, 10.951, 7.025], [1.718, 3.982, 8.685], [3.683, 6.04, 8.404], [10.156, 8.306, 6.565], [9.198, 1.015, 9.63], [9.527, 2.765, 1.081]], "Sn": [[10.681, 1.401, 2.223], [3.801, 8.44, 9.703], [6.493, 9.72, 8.283], [2.098, 5.421, 10.067], [5.079, 4.636, 4.346], [4.29, 1.101, 4.532], [2.786, 2.381, 8.002], [10.9, 4.785, 7.923], [5.354, 4.579, 1.054], [9.034, 8.67, 2.761], [7.1, 0.395, 2.366], [2.996, 6.855, 6.674], [10.848, 6.881, 5.394], [3.533, 9.908, 6.739], [0.399, 4.937, 2.454], [6.784, 7.762, 10.899], [6.156, 1.815, 7.197], [2.938, 2.483, 2.123], [5.339, 1.465, 10.633], [5.326, 4.919, 8.975], [9.995, 1.75, 7.912], [7.837, 4.367, 6.291], [7.917, 5.841, 3.185], [8.384, 2.662, 10.473], [4.015, 9.718, 1.852], [1.384, 10.024, 4.332]], "Zn": [[8.535, 3.077, 2.93], [8.115, 6.932, 7.963], [5.912, 8.163, 4.691]]}}, "run_times": ["melt and quench on the learned potential PET-MAD-S 1.6 (with VASP's single points, to correct its pressure), 6 runs (96 to 104 atoms): 4,121 to 6,704 s each on 16 vCPUs (AMD EPYC, Intel Xeon).", "r²SCAN+rVV10 relaxation in VASP, 6 runs (96 to 104 atoms): 675 to 2,592 s each on 16 vCPUs (AMD EPYC, Intel Xeon).", "r²SCAN response to a field in VASP, 4 runs (96 to 101 atoms): 2,647 to 3,342 s each on 16 vCPUs (AMD EPYC).", "r²SCAN+rVV10 force constants in VASP, 4 runs (96 to 101 atoms): 1,577 to 1,979 s each on 16 vCPUs (AMD EPYC, Intel Xeon).", "r²SCAN+rVV10 elastic constants in VASP, 6 runs (96 to 104 atoms): 2,168 to 5,260 s each on 16 vCPUs (AMD EPYC, Intel Xeon).", "HSE06 levels in VASP, 4 runs (96 to 101 atoms): 222 to 419 s each on 16 vCPUs (AMD EPYC, Intel Xeon).", "r²SCAN optical spectrum in VASP, 4 runs (96 to 101 atoms): 1,029 to 2,933 s each on 16 vCPUs (AMD EPYC, Intel Xeon)."]}